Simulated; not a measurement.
{"formula": "W3MoMn8", "space_group": "P3m1", "property": "magnetic moments under pressure", "method": {"name": "r²SCAN, from cells of slightly less and more volume with the shape and atoms relaxed, at 0 K", "program": "dft", "known_error": "In our tests of r²SCAN on three strongly magnetic metals, the net moment's fall with pressure was within 12% of the measured one in two of them, but three times too small in YFe₂, and in 29 crystals whose d ln m/d ln V was 1 or more, another meta-GGA found no magnetic order in half, and typically differed by a factor of two in the rest."}, "notes": ["r²SCAN can give V, Cr or Mn moments that are too large, or that the real metal lacks, and may then make it far too soft. In one test, on ten metals in which a third or more of the atoms were of those elements and had at least 1 μB, three bulk moduli were 24 to 43% below the measured ones, and the rest within 18%.", "The values leave out spin–orbit coupling.", "The remaining notes are on the crystal's structure and ground state.", "r²SCAN can give a metal moments that are too large, or that the real one lacks, and can choose the wrong order."], "caution": "The crystal's structure or ground state is in some doubt; see the notes after the results.", "structure": {"cell": {"a": 4.803, "c": 7.804}, "sites": [["W", "1a", 0, 0, 0], ["W", "1a", 0, 0, 0.3696], ["W", "1b", "1/3", "2/3", 0.4983], ["Mo", "1b", "1/3", "2/3", 0.8694], ["Mn", "1c", "2/3", "1/3", 0.435], ["Mn", "1c", "2/3", "1/3", 0.9346], ["Mn", "3d", 0.4953, 0.5047, 0.185], ["Mn", "3d", 0.8383, 0.1617, 0.6838]], "relaxed_in": "r²SCAN", "starting_structure": "a guess, made by putting other elements into another crystal's structure, and relaxing or resizing it with learned potentials"}, "values": {"log_moment_slope_with_log_volume": 2.76, "hydrostatic_bulk_modulus_GPa": 165}, "ground_state": {"method": "r²SCAN", "program": "dft", "energy_above_hull_meV_per_atom": 121, "magnetic_order": "ferrimagnetic", "kind_of_order_is_decided_in_this_method": false}, "notes_on_the_results": {"notes": ["With 2% less and more volume (steps of 0.02 in ln V), and the shape and atoms relaxed, in the same magnetic order, the pressure changes by +3.53 and −3.07 GPa, which is a bulk modulus of 165 GPa. Each 1% of volume changes a by 0.32% and c by 0.36%.", "The integral of the spin density's size, which is 1.69 μB per atom, changes by −5.62% when squeezed and by +5.43% when stretched, so d ln m/d ln V is 2.76. The net moment changes by +0.229 and −0.259 μB per formula unit.", "The remaining notes are on the crystal's structure and ground state.", "The magnetic order is undecided, since the lowest states are too close to rank with confidence.", "In its magnetic order, a distortion strains the crystal by up to 0.8% and shifts atoms by up to 0.07 Å, which is averaged out in the structure that is given."]}, "run_times": {"this_property": ["r²SCAN relaxation in a fixed cell, 9 runs (12 atoms, 576 k-points, spin-polarised): from 81 s (3 steps) to 3.0 min (5 steps) on 16 vCPUs (AMD EPYC), summing to 21 min."]}}